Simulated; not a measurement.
{"step": "Ni(iPr-amd)2* + H* → Ni(iPr-amd)* + HiPr-amd*", "abbreviations": {"HiPr-amd": "N,N'-diisopropylacetamidine, C8H18N2", "iPr-amd": "N,N'-diisopropylacetamidinate, C8H17N2"}, "face": "Ni₂Al₃(10-11)", "about": "Part of a network of reactions for the thermal atomic layer deposition of Ni2Al3 on itself. The slab was cut from the crystal at rev-vdW-DF2's lattice (a = 4.023, c = 4.895 Å), and is 8.5 Å thick, with its lowest 56% of atoms held and Al outermost. In rev-vdW-DF2 it had the lowest surface energy of 27 endings of 9 low-index faces that aren't polar, each in its smallest cell, at chemical potentials midway between those of the film's equilibria with its two neighbouring solids. In rev-vdW-DF2's tests of this slab with Cl, CO and an adatom, a finer k-mesh than the energies' moved an energy of adsorption by up to 0.01 eV (0.9%), a wider cell (where the site was the same) by 0.01 eV (0.9%), and more held layers by 0.04 eV (2.9%), where the percentages are of those energies' mean size.", "method": "Plane-wave PAW DFT in our DFT code. rev-vdW-DF2 made the structures and vibrations, from starts that learned potentials proposed, and r²SCAN+rVV10, optB88-vdW and RPBE are single points on those structures. optB88-vdW is close kin to rev-vdW-DF2, so their agreement shows little, and RPBE has no dispersion, so it binds large fragments too weakly. A star marks what is adsorbed. Each fragment is alone in its cell on a clean face, where a film that grows is crowded and rough. Energies are electronic, with no zero-point energy unless they say so. The slab is Al96Ni48, with its lowest 80 atoms held, in a cell of 1.93 nm² by 27.5 Å, with a dipole correction. Its k-mesh is 2×2 shifted for structures and 3×3 for energies, which are extrapolated from a Gaussian smearing of 0.2 eV. Each energy had a search for lower electronic states. rev-vdW-DF2's also tested for a magnet, and the other methods have spin only where it found one. Wavenumbers are with the slab held still, so by the reduced mass the stretch of a bond to one of its atoms is too low, by up to about half where that atom is much the lighter. Reactants and products are each at their lowest found, and apart, from runs that aren't among those timed here. For a metal complex that any cycle doses, a whole silane, H2, O2, O3 and N2O, that is only among the forms in which it lands from the gas. Atoms count as bonded within 1.22 times the sum of their covalent radii plus 0.1 Å, and hollows of different stacking aren't told apart.", "search": "The learned potential PET-MAD began 64 scans, and refined the lowest. Another learned potential climbed from 32 copies of the lowest tops. A second search began from a low pose of Ni(iPr-amd)2* that DFT had relaxed. DFT tried 4 of the lowest paths, and a lower one may exist. Moves between sites and conformers are taken to be faster than the step. One calculator jumped between all these structures, which is the likely cause of any warning on its trajectory's energy.", "known_errors": ["Against 15 barriers of small molecules on Ru, Rh, Ir and NiAl, derived from measurements (three are those of functionals that match molecular beams, one of them RPBE), the mean absolute error was 0.41 eV (46% of the mean size) in rev-vdW-DF2, 0.50 (55%) in r²SCAN+rVV10, 0.35 (39%) in optB88-vdW and 0.16 (18%) in RPBE. On average rev-vdW-DF2 put the 7 from the gas 0.56 eV (77%) too low, the 5 splittings on the surface 0.29 eV (31%) too low and the 3 recombinations 0.28 eV (22%) too high. In rev-vdW-DF2, 29 differences between them of over 0.2 eV (0.87 on average) were 58% off, and 86% had the right sign. So rev-vdW-DF2 missed our pass mark (0.2 eV and 25%, with differences under 50% off and 85% right in sign). RPBE met it. Trends between faces are barely tested. No measured case had a halogen, a precursor or a large ligand, or was on Mo or a silicide.", "In all 26 whole reactions that were checked against tabulated enthalpies (of metal halides, carbonyls and RuO₄), all four methods put the way from the gaseous precursor to the film too far uphill, by a mean 1.6 to 1.9 eV a molecule (47% to 57% of the mean size). Their spread doesn't show this error, and how it's shared among the steps is unknown.", "A random 162 steps were searched again on PET-MAD alone, about three times as hard and from another seed. In rev-vdW-DF2 its top was over 0.1 eV lower (about 14% of a typical barrier) in 24, and that much higher in 11. Only 10 of the lower ones were converged saddles that lead to the products, and those were at most 0.5 eV lower.", "As a test of the program alone, VASP made r²SCAN+rVV10 single points on the same structures for 1099 steps of smaller fragments without spin. Its barriers differed from our DFT code's by a mean 0.004 eV (0.6% of their mean size), and by at most 0.03."], "outcome": "The top is a saddle that was converged on DFT's forces, with a negative curvature along its mode. DFT relaxations from its two sides gave the structures before and after it. Those could stop at 0.05 eV/Å, so either may be a shelf and no true minimum.", "top_above_the_reactants_eV": {"rev-vdW-DF2": 1.76, "r²SCAN+rVV10": 1.87, "optB88-vdW": 1.85, "RPBE": 1.63, "range": "0.24 eV, 14% of their mean size (0.11 eV without RPBE)"}, "reaction_energy_eV": {"rev-vdW-DF2": -0.66, "r²SCAN+rVV10": -0.71, "optB88-vdW": -0.56, "RPBE": -0.92, "range": "0.36 eV, 51% of their mean size (0.15 eV without RPBE)", "signs": "agree"}, "rates": {"about": "By transition-state theory, at kT/h over the highest in free energy of the top and the two sides, with no tunnelling, diffusion or count of equivalent paths. Where two fragments meet, a constant is per site, and is to be multiplied by both coverages. The adsorbate's atoms vibrate harmonically on a rigid slab, with imaginary modes and those under 50 cm⁻¹ raised to that, which understates the entropy of what is loosely bound.", "°C": [200, 300, 400], "forward": {"rev-vdW-DF2_zero_point_change_to_the_top_eV": -0.06, "rev-vdW-DF2_prefactor_over_the_top_at_300_°C_per_s": "3.1e+13", "log10_rate_constant_per_s": {"rev-vdW-DF2": [-4.6, -1.4, 0.8], "r²SCAN+rVV10": [-5.8, -2.4, 0.0], "optB88-vdW": [-5.6, -2.2, 0.2], "RPBE": [-3.2, -0.2, 1.8], "range": [2.6, 2.2, 1.8], "range_without_RPBE": [1.2, 1.0, 0.8]}}, "backward": {"rev-vdW-DF2_zero_point_change_to_the_top_eV": -0.2, "rev-vdW-DF2_prefactor_over_the_top_at_300_°C_per_s": "9.3e+12", "log10_rate_constant_per_s": {"rev-vdW-DF2": [-10.8, -6.6, -3.7], "r²SCAN+rVV10": [-12.5, -8.0, -4.8], "optB88-vdW": [-10.6, -6.5, -3.5], "RPBE": [-12.2, -7.7, -4.6], "range": [1.9, 1.5, 1.3], "range_without_RPBE": [1.9, 1.5, 1.3]}}}, "in_rev-vdW-DF2": {"apart": {"Ni(iPr-amd)2*": "Ni to 4 Al; N to 2 Al (×2)", "H*": "H to 1 Al", "Ni(iPr-amd)*": "Ni to 4 Al; N to 1 Al (×2)", "HiPr-amd*": "C to 1 Al; N to 2 Al; N to 1 Al"}, "along_the_path": {"before": {"eV_against_the_top_on_the_structures_mesh": -0.81, "parting_Ni1–N7_Å": 2.11, "forming_N7–H56_Å": 2.65, "bonded": "Ni to 4 Al; N to 1 Al; N to 2 Al; H to 1 Al"}, "top": {"eV_against_the_top_on_the_structures_mesh": 0.0, "parting_Ni1–N7_Å": 2.94, "forming_N7–H56_Å": 1.52, "bonded": "Ni to 4 Al; N to 1 Al; N to 2 Al; H to 1 Al"}, "after": {"eV_against_the_top_on_the_structures_mesh": -0.51, "parting_Ni1–N7_Å": 3.25, "forming_N7–H56_Å": 1.05, "bonded": "Ni to 4 Al; N to 1 Al; N to 2 Al"}}, "at_the_top": {"bonds_to_the_slab_Å": {"Ni1–Al(s)": [2.37, 2.38, 2.43, 2.56], "N18–Al(s)": [2.03], "N45–Al(s)": [2.06, 2.11], "H56–Al(s)": [1.99]}, "own_bonds_Å": {"C2–C6": 1.52, "C6–N7": 1.3, "N7–C8": 1.46, "C8–C10": 1.53, "C8–C14": 1.53, "C6–N18": 1.39, "N18–C19": 1.49, "C19–C21": 1.54, "C19–C25": 1.53, "C29–C33": 1.51, "Ni1–N34": 1.98, "C33–N34": 1.31, "N34–C35": 1.49, "C35–C37": 1.52, "C35–C41": 1.53, "C33–N45": 1.43, "N45–C46": 1.52, "C46–C48": 1.53, "C46–C52": 1.53, "Ni1–H56": 1.65}, "bader_charge_e": -3.11, "bader_charges_e": {"Ni1": -1.19, "C2": -0.0, "C6": 1.01, "N7": -1.12, "C8": 0.37, "C10": 0.03, "C14": 0.01, "N18": -1.28, "C19": 0.32, "C21": 0.02, "C25": -0.0, "C29": 0.01, "C33": 0.9, "N34": -1.1, "C35": 0.33, "C37": 0.01, "C41": 0.01, "N45": -1.43, "C46": 0.28, "C48": 0.01, "C52": 0.01}, "work_function_eV": {"clean": 3.88, "with_it": 2.96}, "largest_move_of_a_slab_atom_Å": 0.64, "wavenumbers_cm-1": "884i 49 54 61 64 72 77 85 99 102 109 112 122 129 134 141 148 151 157 170 182 188 202 209 215 221 232 235 259 264 266 284 293 296 301 307 318 327 330 356 371 374 390 397 421 424 461 464 491 507 523 539 575 618 651 656 736 760 769 797 799 857 866 887 893 895 900 907 914 920 922 935 937 947 977 990 1001 1008 1017 1086 1092 1096 1104 1105 1111 1123 1125 1134 1136 1142 1154 1176 1200 1235 1282 1287 1288 1298 1306 1315 1333 1336 1339 1341 1342 1345 1349 1351 1360 1362 1366 1367 1408 1409 1410 1418 1421 1421 1425 1427 1430 1432 1434 1439 1442 1445 1447 1450 1452 1455 1462 1470 1497 1568 2721 2804 2831 2867 2920 2923 2924 2934 2935 2936 2937 2941 2948 2952 2976 2980 2983 2991 2996 2999 3003 3007 3007 3009 3010 3010 3014 3014 3018 3021 3025 3027 3035 3060", "structure_Å": "Ni1 0.00 0.00 1.62; C2 -4.70 -0.21 3.24; H3 -4.86 -0.43 4.31; H4 -5.27 0.69 2.97; H5 -5.11 -1.04 2.66; C6 -3.23 -0.05 2.89; N7 -2.38 -1.03 3.02; C8 -2.50 -2.39 3.54; H9 -1.84 -2.98 2.88; C10 -1.90 -2.41 4.95; H11 -0.88 -2.01 4.94; H12 -1.86 -3.45 5.33; H13 -2.50 -1.81 5.64; C14 -3.86 -3.10 3.52; H15 -4.56 -2.71 4.27; H16 -3.69 -4.17 3.74; H17 -4.34 -3.06 2.53; N18 -2.78 1.14 2.34; C19 -3.35 2.39 2.94; H20 -4.25 2.70 2.36; C21 -3.73 2.31 4.43; H22 -3.82 3.33 4.82; H23 -2.95 1.79 5.00; H24 -4.69 1.81 4.62; C25 -2.32 3.51 2.84; H26 -1.58 3.43 3.64; H27 -1.74 3.48 1.89; H28 -2.81 4.50 2.92; C29 3.88 0.85 3.34; H30 3.94 0.59 4.41; H31 3.81 1.94 3.27; H32 4.82 0.53 2.86; C33 2.70 0.18 2.66; N34 1.46 0.54 2.84; C35 1.20 1.53 3.93; H36 2.01 1.45 4.67; C37 -0.10 1.14 4.64; H38 -0.32 1.86 5.43; H39 -0.94 1.12 3.93; H40 -0.01 0.14 5.09; C41 1.17 2.96 3.40; H42 0.94 3.66 4.22; H43 0.41 3.06 2.62; H44 2.13 3.25 2.96; N45 2.97 -0.92 1.80; C46 3.19 -2.17 2.63; H47 3.30 -2.96 1.87; C48 1.98 -2.53 3.49; H49 1.05 -2.54 2.90; H50 2.13 -3.53 3.92; H51 1.84 -1.81 4.32; C52 4.48 -2.19 3.45; H53 4.41 -1.58 4.36; H54 5.35 -1.86 2.86; H55 4.68 -3.23 3.77; H56 -1.27 -0.99 1.99; Al(s) -1.13 -1.47 0.06; Al(s) 0.73 1.46 -0.10; Al(s) -2.01 1.10 0.47; Al(s) 1.57 -1.13 0.24; Al(s) 4.22 -0.62 0.18"}}, "notes": ["Whatever has over nine atoms other than H is in a wider cell than the rest. Each energy is taken against its own cell's clean slab."], "run_times": ["a search for a fragment's poses with the learned potential PET-MAD (199 atoms): 4,351 s on 16 vCPUs (AMD EPYC).", "a search for a step's saddles with the learned potential PET-MAD, 2 runs (200 atoms): 6,482 to 9,594 s each on 16 vCPUs (Intel Xeon).", "rev-vdW-DF2 search for a saddle and its ends in our DFT code, with the learned potential PET-MAD choosing the steps, 2 runs (200 atoms): 2,563 to 10,429 s each on 16 vCPUs (Intel Xeon).", "rev-vdW-DF2 relaxation of a slab in our DFT code (144 atoms): 128 s on 16 vCPUs (Intel Xeon).", "rev-vdW-DF2 single point on a slab in our DFT code, with a search for lower electronic states, 2 runs (144 atoms): 99 to 707 s each on 16 vCPUs (AMD EPYC, Intel Xeon).", "r²SCAN+rVV10 single point on a slab in our DFT code, with a search for lower electronic states, 2 runs (144 to 200 atoms): 380 to 609 s each on 16 vCPUs (Intel Xeon).", "optB88-vdW single point on a slab in our DFT code, with a search for lower electronic states, 2 runs (144 to 200 atoms): 102 to 459 s each on 16 vCPUs (AMD EPYC, Intel Xeon).", "RPBE single point on a slab in our DFT code, with a search for lower electronic states, 2 runs (144 to 200 atoms): 76 to 207 s each on 16 vCPUs (AMD EPYC, Intel Xeon).", "searches for saddles and their ends with a learned potential, and not DFT (200 atoms): 36 s on one shared H100.", "rev-vdW-DF2 relaxation of a held top in our DFT code, with the learned potential PET-MAD choosing the steps (200 atoms): 354 s on 16 vCPUs (AMD EPYC).", "a run of our DFT code that needed more memory (200 atoms): 529 s on 16 vCPUs (AMD EPYC).", "rev-vdW-DF2 single point on a slab in our DFT code, with a search for lower electronic states (200 atoms): 330 s on 32 vCPUs (AMD EPYC).", "rev-vdW-DF2 force constants of an adsorbate by finite differences in our DFT code, 10 runs (200 atoms): 2,004 to 4,682 s each on 16 vCPUs (Intel Xeon)."]}